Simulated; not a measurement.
{"material": "amorphous W₇₀Si₃₀", "nominal_atomic_percent": {"Si": 30, "W": 70}, "how_its_cells_were_made": "The learned potential PET-MAD-S 1.6 cooled 6 melts of about 100 atoms (starting temperature 3000 to 3200 K) at 33 to 35 K/ps, with its pressure corrected to DFT's, to 45% of their starting temperature, and then to 300 K in a few ps. VASP, in r²SCAN at one k-point, without spin, then relaxed each glass's atoms and volume at 0 K. So fast a quench leaves more disorder than a real glass has, and the composition may really crystallise or unmix.", "cell": "Number 4 of 5. One cell's values scatter about the glass's.", "atoms_in_the_cell": {"Si": 30, "W": 70}, "structure": {"method": "A learned potential's quench, relaxed in r²SCAN by VASP.", "cubic_cell_side_angstrom": 11.489, "positions_angstrom": {"Si": [[2.23, 3.77, 1.67], [0.41, 8.95, 2.99], [2.03, 7.21, 0.88], [10.82, 5.38, 4.32], [5.31, 10.11, 2.5], [3.92, 4.25, 9.59], [9.41, 10.2, 3.54], [4.59, 2.86, 4.52], [7.57, 11.46, 6.87], [5.35, 11.0, 8.75], [0.95, 0.31, 5.17], [1.35, 6.83, 3.62], [5.06, 0.84, 3.55], [9.32, 8.79, 10.5], [1.26, 0.63, 0.34], [0.49, 3.08, 10.18], [8.82, 9.42, 6.79], [5.25, 7.92, 1.39], [4.82, 0.93, 11.16], [0.42, 6.07, 8.9], [6.07, 3.21, 8.17], [7.68, 1.75, 4.94], [10.37, 0.55, 0.78], [7.19, 7.55, 8.06], [5.4, 4.79, 1.35], [7.8, 8.45, 4.69], [3.66, 8.85, 11.31], [3.81, 8.44, 6.72], [5.26, 5.41, 4.2], [1.18, 7.49, 6.85]], "W": [[0.65, 10.58, 7.35], [1.96, 9.22, 5.07], [9.54, 3.62, 5.53], [1.41, 9.62, 0.71], [3.52, 5.95, 2.39], [5.43, 1.26, 6.36], [7.62, 9.24, 1.94], [4.85, 8.5, 9.0], [8.03, 5.83, 4.7], [4.23, 6.44, 10.98], [2.56, 1.91, 6.12], [10.34, 4.7, 11.07], [8.14, 3.73, 9.63], [5.8, 10.14, 11.35], [9.24, 1.61, 2.98], [9.12, 6.46, 9.4], [10.87, 9.1, 5.45], [11.43, 2.76, 1.2], [3.43, 11.37, 1.57], [6.02, 5.66, 9.24], [0.17, 0.02, 2.9], [1.87, 5.17, 10.91], [7.53, 9.77, 9.01], [6.95, 7.67, 10.93], [9.69, 11.33, 8.32], [5.44, 8.04, 4.02], [2.96, 10.88, 10.07], [2.29, 1.61, 3.3], [5.76, 3.19, 10.91], [7.05, 6.49, 2.37], [10.01, 1.7, 9.99], [10.71, 8.52, 8.36], [7.06, 10.95, 4.17], [6.15, 9.45, 6.47], [11.45, 7.49, 11.02], [11.39, 10.48, 10.24], [7.94, 5.17, 7.37], [8.5, 2.47, 0.56], [0.05, 2.76, 4.12], [4.17, 10.5, 4.84], [4.01, 4.12, 6.7], [9.83, 0.3, 5.44], [0.95, 4.85, 6.21], [4.51, 2.59, 1.92], [10.2, 9.5, 1.26], [8.44, 11.02, 11.22], [2.54, 4.14, 4.19], [10.39, 4.17, 8.17], [6.56, 3.79, 5.66], [1.9, 8.36, 9.34], [9.79, 7.53, 3.5], [3.12, 6.63, 5.24], [1.3, 1.04, 8.92], [7.59, 5.1, 0.21], [1.87, 3.68, 8.31], [7.02, 1.12, 9.65], [5.59, 6.56, 6.48], [8.39, 2.23, 7.45], [3.31, 10.79, 7.36], [7.03, 3.52, 2.97], [2.79, 2.41, 11.12], [4.05, 1.78, 8.72], [0.27, 5.46, 1.88], [6.62, 0.8, 1.57], [9.36, 6.97, 0.92], [3.06, 8.77, 2.71], [3.15, 6.25, 8.19], [11.32, 2.02, 6.94], [9.39, 4.48, 2.44], [10.23, 6.51, 6.54]]}}, "density": {"method": "The volume that VASP's r²SCAN gave after the learned potential's quench.", "known_error": "Against 31 measured amorphous metals it was 3% high on average, and its root-mean-square error in a change was 9%.", "g_per_cm3": 15.0}, "resistivity": {"method": "Calculated by the Kubo–Greenwood formula, in r²SCAN without spin, by our plane-wave PAW DFT code, at 500 eV on a shifted 3×3×3 mesh. The formula's delta function is broadened to a half-width of 0.1 eV at 1/e of its height. The conductivity is averaged over the axes. The structure is VASP's relaxed one, with no thermal motion, so the temperature enters only by the Fermi function. Spin–orbit coupling, localisation beyond the cell, and a real sample's impurities, voids and surfaces are left out.", "known_error": "It narrowly missed our bar on 93 measured amorphous metals with under 40% of Mn, Fe and Co. It was about 10% low on average, and the root-mean-square error of the logarithm was 26% (32% among films), against 53% for one constant. By a split made afterwards, the 71 that are based on transition metals give 21% against 28%, with 83% of clearly different pairs in the right order, where our bar is 85%. All ten that measure over 300 µΩ cm came out at 0.4 to 0.7 of that. Only one of the 93 held nitrogen, and none was a boride or phosphide of an early transition metal.", "at_300_k_microohm_cm": 162.0, "at_other_broadenings_microohm_cm": {"0.05 eV": 156.0, "0.2 eV": 167.0, "0.4 eV": 161.0}, "notes_on_the_results": {"cautions": ["Among the checked alloys that were calculated at 100 to 200 µΩ cm, one constant did as well as this method (22%), so a small difference from another such alloy may not be real."]}}, "density_of_states": {"method": "Our sums over the same levels, in r²SCAN without spin, by our plane-wave PAW DFT code, each broadened by exp(−x²/s²) with s = 0.15 eV, and counting both spins.", "known_error": "It wasn't checked against measurements. A measured Sommerfeld coefficient is larger than the bare one, by the electrons' coupling to vibrations and spins.", "at_the_fermi_level_per_ev_and_atom": 0.53}, "run_times": ["r²SCAN ground state and Kubo–Greenwood sums in our DFT code (100 atoms): 170 s on 16 vCPUs (AMD EPYC)."]}